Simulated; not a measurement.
{"material": "amorphous Er₀.₇Hf₀.₃O₁.₆₅ on 3C-SiC", "family": "amorphous insulators on silicon, germanium and other cubic channels", "design": {"channel": "3C-SiC", "host": "Er", "guest": "Hf", "share": 0.3, "nitrogen": 0}, "what": "one periodic stack of amorphous Er₀.₇Hf₀.₃O₁.₆₅ and 3C-SiC(001), with two interfaces", "formula": "Er20Hf9C60O68Si70", "method": "A stack is periodic, with two abrupt interfaces on 3C-SiC(001), and has no native oxide, interlayer, hydrogen or fixed charge. Both of the channel's faces end in Si. The insulator has just enough extra anions to take the electrons of the faces' cut bonds. The insulator was melted and quenched between the faces by the learned potential PET-MAD, with every mass set to 25 u, under restraints that keep the channel whole, its back bonds free of anions, the anions apart and the film unpolarised. Then r²SCAN relaxed it for up to about eight steps at one k-point, with the channel's inner planes held, and lined up the two sides by the potentials at their atoms. The insulator's edges are medians over 6 cells of the glass alone, which PET-MAD quenched and r²SCAN relaxed. They are from PBE0 with 1/ε∞ of exact exchange, in one snapshot of PET-MAD's zero-point and 300 K vibrations. The channel's edges are HSE06's at r²SCAN's lattice, with the valence edge raised as spin–orbit coupling raises r²SCAN's. The code is our DFT code, but for the channel's lattice and spin–orbit shift and the glass's ε∞, which are VASP's.", "check_against_measurements": {"summary": "This method failed its check, against internal photoemission from one group on 12 channels and photoemission from seven groups on silicon. Between channels, a change in the insulator's conduction edge over the channel's valence edge was 0.68 eV off (root mean square), where 0.5 was allowed and predicting no change gives 0.70. A change of insulator was 0.69 eV off for electrons, against 0.64, and 0.87 for holes, against 0.92. Without silica, both were about twice as far off as predicting no change. Against internal photoemission, the conduction edges of insulators other than silica lay 0.5 eV too low on silicon, on average, and 0.5 eV too high on germanium. Barriers for holes were 0.7 eV too high on average, and Al₂O₃'s and HfO₂'s on silicon 0.9 to 2.3 eV too high. Nine of the alloy channels weren't compared, SiGe among them. The channel's gap, which the barrier for electrons subtracts, is unchecked, as are the density, the permittivity and the bonds.", "properties": {}}, "known_limit": "Where our DFT code holds a lanthanide's 4f shell in the core, it uses pslibrary's PAW files with an added f projector. That projector was set by agreement with VASP, so a repeat in VASP isn't wholly independent.", "caveats": ["The potential feels no long-range field, and it sets where the ions near the interface end up, and so the interface's dipole. Melting eight pairs again in r²SCAN moved their mean barriers by up to 0.7 eV, and the standard errors leave that out.", "A stack has a gap if r²SCAN gives it over 0.3 eV at its one k-point. The others are averaged in, and the mean is unsound if they are the majority.", "The learned potential treated Er as Y. DFT has Er with its 4f shell in the core, so the edges leave out any 4f levels.", "By our own rule, a cell is partly crystallised if its cations' strongest Bragg peak is over half a perfect crystal's. Glassy ones have 0.15 to 0.4 of it, and some lie between.", "The hybrid's gaps of these glasses can miss those of real films by about 2 eV either way. Silica's is 9.9 eV against a measured 8.9 (Afanas'ev and Stesmans, 2000)."], "this_stack": {"electron_barrier_ev": 3.186, "hole_barrier_ev": 0.614, "r2scan_gap_at_one_k_point_ev": 2.133}, "mean_of_all_stacks": {"electron_barrier_ev": 2.883, "hole_barrier_ev": 0.918, "percent_with_a_gap": 100.0}, "partly_crystallised": false, "strongest_bragg_peak_of_the_cations": 0.392, "mean_atom_of_the_channel_faces": {"bonds_to_insulator_anions": 2.05, "bonds_to_insulator_cations": 0.0, "bonds_along_the_face": 0.0, "share_with_under_four_bonds": 0.0}, "largest_force_left_ev_angstrom": 0.459, "quench_ps": 13.8, "structure_from_learned_potential": {"lattice_angstrom": [[8.708, 4.354, 0.0], [-4.354, 8.708, 0.0], [0.0, 0.0, 29.212]], "sites_fractional": [["Si", 0.0244, 0.0216, 0.4546], ["Si", 0.3152, 0.1052, 0.4448], ["Si", 0.181, 0.3952, 0.4424], ["Si", 0.4712, 0.5033, 0.4511], ["Si", 0.3892, 0.798, 0.4425], ["Si", 0.6747, 0.8902, 0.4508], ["Si", 0.6013, 0.2003, 0.4421], ["Si", 0.8938, 0.2991, 0.444], ["Si", 0.8233, 0.6121, 0.4536], ["Si", 0.1113, 0.7044, 0.444], ["C", 0.249, 0.2489, 0.4088], ["C", 0.3527, 0.9521, 0.4076], ["C", 0.4467, 0.6471, 0.4094], ["C", 0.5456, 0.3573, 0.4123], ["C", 0.6521, 0.0447, 0.4102], ["C", 0.7488, 0.749, 0.414], ["C", 0.847, 0.4565, 0.4123], ["C", 0.9524, 0.1493, 0.4106], ["C", 0.0486, 0.8593, 0.4133], ["C", 0.1454, 0.5506, 0.4074], ["Si", 0.0995, 0.1982, 0.3716], ["Si", 0.1985, 0.9031, 0.3725], ["Si", 0.2982, 0.5982, 0.3711], ["Si", 0.399, 0.3021, 0.3721], ["Si", 0.5018, 0.9989, 0.3713], ["Si", 0.601, 0.6974, 0.3735], ["Si", 0.6978, 0.4049, 0.3737], ["Si", 0.8026, 0.0962, 0.3729], ["Si", 0.8989, 0.8037, 0.3747], ["Si", 0.9958, 0.5014, 0.3717], ["C", 0.15, 0.05, 0.3354], ["C", 0.45, 0.15, 0.3354], ["C", 0.35, 0.45, 0.3354], ["C", 0.65, 0.55, 0.3354], ["C", 0.55, 0.85, 0.3354], ["C", 0.85, 0.95, 0.3354], ["C", 0.75, 0.25, 0.3354], ["C", 0.05, 0.35, 0.3354], ["C", 0.95, 0.65, 0.3354], ["C", 0.25, 0.75, 0.3354], ["Si", 0.0, 0.0, 0.2981], ["Si", 0.3, 0.1, 0.2981], ["Si", 0.2, 0.4, 0.2981], ["Si", 0.5, 0.5, 0.2981], ["Si", 0.4, 0.8, 0.2981], ["Si", 0.7, 0.9, 0.2981], ["Si", 0.6, 0.2, 0.2981], ["Si", 0.9, 0.3, 0.2981], ["Si", 0.8, 0.6, 0.2981], ["Si", 0.1, 0.7, 0.2981], ["C", 0.25, 0.25, 0.2608], ["C", 0.35, 0.95, 0.2608], ["C", 0.45, 0.65, 0.2608], ["C", 0.55, 0.35, 0.2608], ["C", 0.65, 0.05, 0.2608], ["C", 0.75, 0.75, 0.2608], ["C", 0.85, 0.45, 0.2608], ["C", 0.95, 0.15, 0.2608], ["C", 0.05, 0.85, 0.2608], ["C", 0.15, 0.55, 0.2608], ["Si", 0.1, 0.2, 0.2236], ["Si", 0.2, 0.9, 0.2236], ["Si", 0.3, 0.6, 0.2236], ["Si", 0.4, 0.3, 0.2236], ["Si", 0.5, 1.0, 0.2236], ["Si", 0.6, 0.7, 0.2236], ["Si", 0.7, 0.4, 0.2236], ["Si", 0.8, 0.1, 0.2236], ["Si", 0.9, 0.8, 0.2236], ["Si", 1.0, 0.5, 0.2236], ["C", 0.15, 0.05, 0.1863], ["C", 0.45, 0.15, 0.1863], ["C", 0.35, 0.45, 0.1863], ["C", 0.65, 0.55, 0.1863], ["C", 0.55, 0.85, 0.1863], ["C", 0.85, 0.95, 0.1863], ["C", 0.75, 0.25, 0.1863], ["C", 0.05, 0.35, 0.1863], ["C", 0.95, 0.65, 0.1863], ["C", 0.25, 0.75, 0.1863], ["Si", 0.0, 0.0, 0.1491], ["Si", 0.3, 0.1, 0.1491], ["Si", 0.2, 0.4, 0.1491], ["Si", 0.5, 0.5, 0.1491], ["Si", 0.4, 0.8, 0.1491], ["Si", 0.7, 0.9, 0.1491], ["Si", 0.6, 0.2, 0.1491], ["Si", 0.9, 0.3, 0.1491], ["Si", 0.8, 0.6, 0.1491], ["Si", 0.1, 0.7, 0.1491], ["C", 0.25, 0.25, 0.1118], ["C", 0.35, 0.95, 0.1118], ["C", 0.45, 0.65, 0.1118], ["C", 0.55, 0.35, 0.1118], ["C", 0.65, 0.05, 0.1118], ["C", 0.75, 0.75, 0.1118], ["C", 0.85, 0.45, 0.1118], ["C", 0.95, 0.15, 0.1118], ["C", 0.05, 0.85, 0.1118], ["C", 0.15, 0.55, 0.1118], ["Si", 0.1049, 0.1996, 0.0744], ["Si", 0.2009, 0.8996, 0.0757], ["Si", 0.3003, 0.5997, 0.0756], ["Si", 0.3943, 0.3008, 0.0733], ["Si", 0.4984, 0.0003, 0.0737], ["Si", 0.6061, 0.7008, 0.0731], ["Si", 0.7008, 0.4019, 0.0754], ["Si", 0.7982, 0.0969, 0.0755], ["Si", 0.8944, 0.7978, 0.0733], ["Si", 0.0007, 0.4989, 0.0749], ["C", 0.1508, 0.0462, 0.0371], ["C", 0.4382, 0.1499, 0.0338], ["C", 0.348, 0.4542, 0.0368], ["C", 0.6577, 0.5494, 0.0344], ["C", 0.556, 0.8523, 0.0359], ["C", 0.8431, 0.9488, 0.0345], ["C", 0.7479, 0.248, 0.0404], ["C", 0.0577, 0.3502, 0.0365], ["C", 0.9455, 0.6459, 0.0361], ["C", 0.2515, 0.7504, 0.0388], ["Si", 0.9985, 0.9996, 0.0027], ["Si", 0.294, 0.0687, 0.9939], ["Si", 0.1979, 0.4278, 0.9961], ["Si", 0.501, 0.5006, 0.0015], ["Si", 0.4082, 0.7849, 0.0029], ["Si", 0.6879, 0.927, 0.993], ["Si", 0.5917, 0.2159, 0.004], ["Si", 0.9062, 0.2832, 0.0069], ["Si", 0.8145, 0.5673, 0.9937], ["Si", 0.0965, 0.708, 0.0046], ["O", 0.0534, 0.9079, 0.7726], ["O", 0.8007, 0.0181, 0.758], ["Er", 0.9324, 0.0368, 0.8271], ["O", 0.9441, 0.1433, 0.9753], ["Er", 0.5322, 0.9751, 0.8894], ["O", 0.5093, 0.5401, 0.5037], ["O", 0.2151, 0.0907, 0.9454], ["O", 0.7585, 0.5931, 0.5034], ["O", 0.0931, 0.5083, 0.7709], ["O", 0.7179, 0.0905, 0.8575], ["O", 0.5078, 0.1694, 0.7738], ["O", 0.6313, 0.7939, 0.8575], ["Hf", 0.9862, 0.0423, 0.7228], ["O", 0.6567, 0.3909, 0.8748], ["O", 0.8154, 0.6339, 0.9443], ["Er", 0.433, 0.7227, 0.8241], ["O", 0.7178, 0.4654, 0.6225], ["Er", 0.1631, 0.8956, 0.9028], ["O", 0.4918, 0.5043, 0.8027], ["Er", 0.9395, 0.5628, 0.5559], ["O", 0.4524, 0.6438, 0.9748], ["O", 0.9809, 0.6551, 0.475], ["O", 0.3481, 0.8066, 0.8872], ["O", 0.9596, 0.8664, 0.6798], ["O", 0.3955, 0.5443, 0.6004], ["O", 0.0076, 0.1982, 0.6697], ["O", 0.1087, 0.7122, 0.5891], ["O", 0.4381, 0.9473, 0.8135], ["O", 0.169, 0.0617, 0.5954], ["Er", 0.752, 0.1115, 0.5397], ["O", 0.2528, 0.7484, 0.4716], ["O", 0.9716, 0.2699, 0.8674], ["O", 0.2329, 0.3288, 0.6077], ["O", 0.022, 0.1846, 0.7738], ["O", 0.5528, 0.3568, 0.975], ["Er", 0.0712, 0.7085, 0.7374], ["O", 0.1859, 0.0405, 0.4725], ["O", 0.8248, 0.5975, 0.8255], ["O", 0.322, 0.3368, 0.695], ["Er", 0.3019, 0.4595, 0.7577], ["Hf", 0.7986, 0.7153, 0.8805], ["O", 0.2451, 0.3493, 0.9522], ["Hf", 0.6864, 0.5655, 0.767], ["Er", 0.6205, 0.0149, 0.6453], ["O", 0.9578, 0.0684, 0.5035], ["Er", 0.3864, 0.0991, 0.5656], ["O", 0.6886, 0.8611, 0.9435], ["O", 0.6882, 0.2271, 0.6636], ["O", 0.2984, 0.3061, 0.8145], ["O", 0.3162, 0.4507, 0.4689], ["Hf", 0.1879, 0.5508, 0.6217], ["O", 0.7509, 0.91, 0.4984], ["Er", 0.4436, 0.7385, 0.7012], ["O", 0.1514, 0.4781, 0.5459], ["O", 0.5224, 0.8383, 0.4738], ["O", 0.835, 0.0704, 0.6049], ["O", 0.4677, 0.1384, 0.4709], ["O", 0.4461, 0.1852, 0.8787], ["O", 0.5186, 0.9544, 0.7087], ["O", 0.7451, 0.249, 0.4712], ["O", 0.4208, 0.1249, 0.6382], ["O", 0.2025, 0.0497, 0.7122], ["Er", 0.7807, 0.2546, 0.905], ["O", 0.1409, 0.5772, 0.9737], ["O", 0.9506, 0.8492, 0.8747], ["Er", 0.9385, 0.3843, 0.8017], ["O", 0.5698, 0.5467, 0.7037], ["O", 0.576, 0.978, 0.5672], ["O", 0.2839, 0.2416, 0.5182], ["O", 0.6437, 0.0902, 0.9709], ["O", 0.3043, 0.6963, 0.763], ["Hf", 0.8547, 0.3011, 0.6322], ["O", 0.3676, 0.9222, 0.9737], ["Er", 0.2739, 0.0876, 0.7853], ["O", 0.72, 0.3663, 0.7821], ["O", 0.0387, 0.3463, 0.4716], ["O", 0.0514, 0.8533, 0.9751], ["O", 0.596, 0.7788, 0.6368], ["O", 0.8551, 0.4063, 0.9734], ["Er", 0.2247, 0.2462, 0.886], ["O", 0.85, 0.6107, 0.7276], ["O", 0.5917, 0.7588, 0.7654], ["O", 0.5111, 0.2896, 0.5676], ["Hf", 0.5996, 0.9839, 0.7689], ["O", 0.1593, 0.0527, 0.8519], ["O", 0.8785, 0.3124, 0.5622], ["Er", 0.7728, 0.6471, 0.6586], ["Hf", 0.2293, 0.1853, 0.6606], ["Er", 0.5189, 0.372, 0.6472], ["O", 0.9842, 0.4848, 0.6313], ["Er", 0.0909, 0.2402, 0.5506], ["O", 0.8304, 0.7435, 0.5863], ["Hf", 0.5374, 0.3072, 0.8262], ["Er", 0.6297, 0.7556, 0.5562], ["O", 0.2282, 0.6489, 0.6797], ["Hf", 0.366, 0.4239, 0.5442], ["Er", 0.0038, 0.9003, 0.6085]]}, "structure_after_r2scan": {"lattice_angstrom": [[8.708, 4.354, 0.0], [-4.354, 8.708, 0.0], [0.0, 0.0, 29.212]], "sites_fractional": [["Si", 0.0214, 0.018, 0.4531], ["Si", 0.3137, 0.1206, 0.4539], ["Si", 0.1827, 0.3972, 0.4423], ["Si", 0.4741, 0.5024, 0.4505], ["Si", 0.391, 0.8, 0.4431], ["Si", 0.6769, 0.8892, 0.4513], ["Si", 0.6072, 0.199, 0.4424], ["Si", 0.8969, 0.2978, 0.4441], ["Si", 0.8261, 0.6106, 0.4554], ["Si", 0.1124, 0.7047, 0.4441], ["C", 0.2502, 0.2505, 0.4098], ["C", 0.3536, 0.9567, 0.4099], ["C", 0.447, 0.6474, 0.4094], ["C", 0.5471, 0.3555, 0.4122], ["C", 0.6552, 0.0439, 0.4099], ["C", 0.7501, 0.7472, 0.4146], ["C", 0.8487, 0.4558, 0.4129], ["C", 0.953, 0.149, 0.41], ["C", 0.0478, 0.8575, 0.4128], ["C", 0.1465, 0.5515, 0.4074], ["Si", 0.1017, 0.1981, 0.3723], ["Si", 0.2015, 0.9056, 0.374], ["Si", 0.2991, 0.5985, 0.3714], ["Si", 0.3994, 0.3011, 0.3727], ["Si", 0.5008, 0.9993, 0.3727], ["Si", 0.6014, 0.6977, 0.374], ["Si", 0.699, 0.4047, 0.3742], ["Si", 0.8032, 0.0961, 0.3728], ["Si", 0.899, 0.8023, 0.375], ["Si", 0.9964, 0.5017, 0.3721], ["C", 0.15, 0.05, 0.3354], ["C", 0.45, 0.15, 0.3354], ["C", 0.35, 0.45, 0.3354], ["C", 0.65, 0.55, 0.3354], ["C", 0.55, 0.85, 0.3354], ["C", 0.85, 0.95, 0.3354], ["C", 0.75, 0.25, 0.3354], ["C", 0.05, 0.35, 0.3354], ["C", 0.95, 0.65, 0.3354], ["C", 0.25, 0.75, 0.3354], ["Si", 0.0, 0.0, 0.2981], ["Si", 0.3, 0.1, 0.2981], ["Si", 0.2, 0.4, 0.2981], ["Si", 0.5, 0.5, 0.2981], ["Si", 0.4, 0.8, 0.2981], ["Si", 0.7, 0.9, 0.2981], ["Si", 0.6, 0.2, 0.2981], ["Si", 0.9, 0.3, 0.2981], ["Si", 0.8, 0.6, 0.2981], ["Si", 0.1, 0.7, 0.2981], ["C", 0.25, 0.25, 0.2608], ["C", 0.35, 0.95, 0.2608], ["C", 0.45, 0.65, 0.2608], ["C", 0.55, 0.35, 0.2608], ["C", 0.65, 0.05, 0.2608], ["C", 0.75, 0.75, 0.2608], ["C", 0.85, 0.45, 0.2608], ["C", 0.95, 0.15, 0.2608], ["C", 0.05, 0.85, 0.2608], ["C", 0.15, 0.55, 0.2608], ["Si", 0.1, 0.2, 0.2236], ["Si", 0.2, 0.9, 0.2236], ["Si", 0.3, 0.6, 0.2236], ["Si", 0.4, 0.3, 0.2236], ["Si", 0.5, 1.0, 0.2236], ["Si", 0.6, 0.7, 0.2236], ["Si", 0.7, 0.4, 0.2236], ["Si", 0.8, 0.1, 0.2236], ["Si", 0.9, 0.8, 0.2236], ["Si", 1.0, 0.5, 0.2236], ["C", 0.15, 0.05, 0.1863], ["C", 0.45, 0.15, 0.1863], ["C", 0.35, 0.45, 0.1863], ["C", 0.65, 0.55, 0.1863], ["C", 0.55, 0.85, 0.1863], ["C", 0.85, 0.95, 0.1863], ["C", 0.75, 0.25, 0.1863], ["C", 0.05, 0.35, 0.1863], ["C", 0.95, 0.65, 0.1863], ["C", 0.25, 0.75, 0.1863], ["Si", 0.0, 0.0, 0.1491], ["Si", 0.3, 0.1, 0.1491], ["Si", 0.2, 0.4, 0.1491], ["Si", 0.5, 0.5, 0.1491], ["Si", 0.4, 0.8, 0.1491], ["Si", 0.7, 0.9, 0.1491], ["Si", 0.6, 0.2, 0.1491], ["Si", 0.9, 0.3, 0.1491], ["Si", 0.8, 0.6, 0.1491], ["Si", 0.1, 0.7, 0.1491], ["C", 0.25, 0.25, 0.1118], ["C", 0.35, 0.95, 0.1118], ["C", 0.45, 0.65, 0.1118], ["C", 0.55, 0.35, 0.1118], ["C", 0.65, 0.05, 0.1118], ["C", 0.75, 0.75, 0.1118], ["C", 0.85, 0.45, 0.1118], ["C", 0.95, 0.15, 0.1118], ["C", 0.05, 0.85, 0.1118], ["C", 0.15, 0.55, 0.1118], ["Si", 0.1048, 0.1996, 0.0739], ["Si", 0.201, 0.8995, 0.0753], ["Si", 0.2999, 0.5991, 0.0752], ["Si", 0.3944, 0.3001, 0.073], ["Si", 0.4983, 0.0002, 0.0734], ["Si", 0.6061, 0.7008, 0.0728], ["Si", 0.7012, 0.4017, 0.0749], ["Si", 0.7982, 0.097, 0.0751], ["Si", 0.8946, 0.7978, 0.0729], ["Si", 0.001, 0.4989, 0.0743], ["C", 0.151, 0.0464, 0.0367], ["C", 0.4391, 0.1488, 0.0336], ["C", 0.3475, 0.4531, 0.0366], ["C", 0.6582, 0.5494, 0.0342], ["C", 0.5553, 0.8525, 0.0359], ["C", 0.8433, 0.9487, 0.0342], ["C", 0.7481, 0.2481, 0.0401], ["C", 0.0576, 0.3499, 0.036], ["C", 0.9459, 0.6463, 0.0359], ["C", 0.2512, 0.75, 0.0388], ["Si", 0.9989, 0.9988, 0.0022], ["Si", 0.2945, 0.068, 0.9934], ["Si", 0.199, 0.4257, 0.9947], ["Si", 0.5008, 0.5, 0.0017], ["Si", 0.4079, 0.7844, 0.003], ["Si", 0.6871, 0.9265, 0.9927], ["Si", 0.5927, 0.2154, 0.0034], ["Si", 0.9054, 0.2846, 0.0062], ["Si", 0.8154, 0.5684, 0.9929], ["Si", 0.0969, 0.7075, 0.004], ["O", 0.0896, 0.9055, 0.7719], ["O", 0.8262, 0.9974, 0.7595], ["Er", 0.9553, 0.0299, 0.8264], ["O", 0.9444, 0.1434, 0.9749], ["Er", 0.5473, 0.9634, 0.8859], ["O", 0.518, 0.5324, 0.5028], ["O", 0.2196, 0.091, 0.9442], ["O", 0.7673, 0.5923, 0.5063], ["O", 0.1067, 0.5021, 0.7699], ["O", 0.7424, 0.0702, 0.8589], ["O", 0.5305, 0.1567, 0.7731], ["O", 0.6469, 0.7808, 0.8561], ["Hf", 0.0124, 0.0375, 0.7237], ["O", 0.6785, 0.3685, 0.873], ["O", 0.8235, 0.6376, 0.9438], ["Er", 0.4497, 0.7128, 0.8218], ["O", 0.737, 0.4554, 0.6198], ["Er", 0.1806, 0.8932, 0.9028], ["O", 0.5077, 0.4941, 0.7999], ["Er", 0.9515, 0.5479, 0.5584], ["O", 0.4526, 0.6431, 0.9754], ["O", 0.985, 0.6533, 0.4758], ["O", 0.3621, 0.804, 0.8838], ["O", 0.9931, 0.8652, 0.6805], ["O", 0.4055, 0.5306, 0.5991], ["O", 0.0242, 0.1835, 0.6679], ["O", 0.113, 0.6907, 0.5915], ["O", 0.4611, 0.935, 0.8117], ["O", 0.1775, 0.0458, 0.5923], ["Er", 0.7592, 0.1072, 0.5394], ["O", 0.2538, 0.7479, 0.4716], ["O", 0.9877, 0.2558, 0.867], ["O", 0.2647, 0.2934, 0.5968], ["O", 0.0284, 0.1818, 0.7746], ["O", 0.5507, 0.3566, 0.9754], ["Er", 0.0929, 0.7048, 0.7358], ["O", 0.1797, 0.0319, 0.4713], ["O", 0.8431, 0.5895, 0.8245], ["O", 0.315, 0.3628, 0.6836], ["Er", 0.3112, 0.4509, 0.7557], ["Hf", 0.8169, 0.71, 0.8786], ["O", 0.2456, 0.3492, 0.95], ["Hf", 0.7091, 0.5593, 0.7646], ["Er", 0.6317, 0.0075, 0.6434], ["O", 0.9552, 0.068, 0.5019], ["Er", 0.3976, 0.0997, 0.5666], ["O", 0.6857, 0.8593, 0.9435], ["O", 0.6982, 0.2184, 0.6606], ["O", 0.313, 0.2972, 0.8118], ["O", 0.3175, 0.4523, 0.4694], ["Hf", 0.2039, 0.5362, 0.6241], ["O", 0.7541, 0.9077, 0.4991], ["Er", 0.462, 0.7275, 0.6999], ["O", 0.1593, 0.4597, 0.547], ["O", 0.526, 0.8353, 0.4743], ["O", 0.8452, 0.0549, 0.6038], ["O", 0.4834, 0.1331, 0.4728], ["O", 0.4583, 0.1719, 0.8751], ["O", 0.5426, 0.9403, 0.7069], ["O", 0.7503, 0.2472, 0.4716], ["O", 0.4358, 0.1207, 0.6388], ["O", 0.2303, 0.07, 0.7153], ["Er", 0.8005, 0.2321, 0.9039], ["O", 0.1421, 0.5764, 0.9735], ["O", 0.9714, 0.8431, 0.8739], ["Er", 0.9553, 0.3773, 0.8032], ["O", 0.5929, 0.5417, 0.6996], ["O", 0.5847, 0.9768, 0.568], ["O", 0.2901, 0.2205, 0.5084], ["O", 0.6461, 0.0898, 0.9707], ["O", 0.3229, 0.6807, 0.7611], ["Hf", 0.8702, 0.2849, 0.6308], ["O", 0.3639, 0.9189, 0.973], ["Er", 0.2995, 0.077, 0.7873], ["O", 0.7422, 0.3608, 0.7802], ["O", 0.0416, 0.345, 0.4718], ["O", 0.054, 0.8536, 0.9745], ["O", 0.6084, 0.7704, 0.6342], ["O", 0.8539, 0.407, 0.9727], ["Er", 0.2419, 0.2384, 0.8846], ["O", 0.8678, 0.614, 0.7248], ["O", 0.6057, 0.7469, 0.7643], ["O", 0.524, 0.2834, 0.5647], ["Hf", 0.6229, 0.9692, 0.767], ["O", 0.1788, 0.0461, 0.8518], ["O", 0.8926, 0.2973, 0.5614], ["Er", 0.7785, 0.6358, 0.657], ["Hf", 0.2428, 0.1842, 0.6581], ["Er", 0.5365, 0.3663, 0.6418], ["O", 0.0055, 0.4588, 0.6314], ["Er", 0.0996, 0.2205, 0.5465], ["O", 0.845, 0.7332, 0.5879], ["Hf", 0.5556, 0.3003, 0.8234], ["Er", 0.6489, 0.7568, 0.5564], ["O", 0.2443, 0.6559, 0.6778], ["Hf", 0.3731, 0.4156, 0.5426], ["Er", 0.0166, 0.8872, 0.6089]]}, "definitions": "The barrier for holes is the channel's valence edge less the insulator's, and that for electrons is the insulator's conduction edge less the channel's. By our own rule, the glass's valence edge passes over one filled level for every 20 anions, which in oxides usually puts it 0.2 to 0.7 eV under the highest, and with nitrogen can put it further. Its conduction edge passes over up to as many empty levels that are spread over fewer than ten atoms.", "run_times": ["r²SCAN and HSE06 on the channel's crystal in our DFT code (8 atoms): 9 s on 16 vCPUs (AMD EPYC).", "melt, quench and vibrations of the glass with PET-MAD, 6 runs (98 atoms): 1,581 to 2,340 s each on 4 vCPUs (AMD EPYC).", "r²SCAN relaxation of the glass in our DFT code, 6 runs (98 atoms): 238 to 460 s each on 16 vCPUs (AMD EPYC, Intel Xeon).", "levels of the glass in our DFT code, once with HSE06 and twice with dielectric-dependent PBE0, 6 runs (98 atoms): 352 to 919 s each on 16 vCPUs (AMD EPYC, Intel Xeon).", "melt and quench of the insulator on the channel with PET-MAD, 10 runs (227 atoms): 601 to 1,592 s each on 16 vCPUs (AMD EPYC, Intel Xeon).", "r²SCAN relaxation of the stack in our DFT code, 10 runs (227 atoms): 110 to 354 s each on 16 vCPUs (AMD EPYC, Intel Xeon)."]}